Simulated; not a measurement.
{"formula": "NiAgAl2", "space_group": "P4/mmm", "property": "orbital make-up of the electronic states", "method": {"name": "r²SCAN, with Löwdin's projections of the states", "program": "our DFT code", "known_error": "In our tests on 61 crystals, our DFT code and VASP agreed within 0.05 eV on a centre and 1 point on a share nine times in ten, but another choice of orbitals often changes a share by 10 to 60% of itself, and typically moves a centre by 0.1 eV, or by 0.3 for an early metal's d and 0.7 for a metal's p."}, "notes": ["Our DFT code projects the states on free atoms' orbitals, made orthogonal by Löwdin's method, and our own script averages over energy, so counts and shares are approximate.", "A shell's centre is the mean energy of the middle 80% of its filled states, over all its element's atoms, and its marks are the means around their 10% and 90% points. Its count includes its share of the bonds, so a formally empty shell has one too.", "Energies are from the Fermi level, and states are counted down to −12 eV, or −17 for Al 3p. A shell may have gaps between its marks, so its centre is a mean and needn't be a level. Weight in a distant band can pull a mark far out, and the centre too.", "Densities of states are of both spins, and are converged to about 5%, except beside narrow peaks and in dips. Those at the Fermi level are averaged over about 0.1 eV, so beside a steep edge they take in its tail.", "The rest of the states lies in shells that aren't named, such as most elements' outer s, or in no orbital, as between the atoms. Most metals' empty p shells aren't projected on, so their neighbours' counts and shares take in part of that weight."], "structure": {"cell": {"a": 2.892, "c": 6.649}, "sites": [["Ni", "1a", 0, 0, 0], ["Ag", "1b", 0, 0, 0.5], ["Al", "2h", 0.5, 0.5, 0.2104]], "relaxed_in": "r²SCAN", "starting_structure": "a calculated one from the Alexandria database"}, "values": {"filled_shells": {"Ni 3d": {"electrons_per_atom": 9.0, "centre_eV": -2.57, "lower_mark_eV": -4.1, "upper_mark_eV": -1.2}, "Ag 4d": {"electrons_per_atom": 9.7, "centre_eV": -6.16, "lower_mark_eV": -7.4, "upper_mark_eV": -4.7}, "Al 3p": {"electrons_per_atom": 2.5, "centre_eV": -4.54, "lower_mark_eV": -8.5, "upper_mark_eV": -1.0}}, "states_at_the_fermi_level_per_eV_per_atom": 0.23, "mean_states_per_eV_per_atom_in_ranges_from_the_fermi_level": {"−1.5 to 0 eV": 0.39, "−0.3 to 0 eV": 0.27, "0 to 0.3 eV": 0.22, "0 to 1.5 eV": 0.26}, "shares_at_the_fermi_level_percent": {"Al 3p": 45, "Ni 3d": 30, "Ag 4d": 4, "the rest": 20}, "states_at_the_fermi_level_per_eV_per_atom_of_its_element": {"Ni 3d": 0.28, "Ag 4d": 0.035, "Al 3p": 0.21}}, "ground_state": {"method": "r²SCAN", "program": "our DFT code", "energy_above_hull_meV_per_atom": 76, "magnetic_order": "none"}, "notes_on_the_results": {"notes": ["Within 1.5 eV of the Fermi level the density of states, per eV and atom and averaged over about 0.1 eV, is highest (0.64) at −1.00 eV. It stays above half of that from −1.28 to −0.43 eV. Within 1.5 eV of the Fermi level it is lowest (0.18) at +0.50 eV."]}, "run_times": {"this_property": ["Our DFT code, r²SCAN single point with density of states (4 atoms, 864 k-points, 5,290-point k-mesh for the density of states): 11 s on 4 vCPUs (AMD EPYC)."]}}